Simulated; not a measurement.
{"formula": "CrPd12Sb3", "space_group": "P4/mmm", "property": "relaxed structure and formation energy", "method": {"name": "r²SCAN", "program": "dft", "known_error": "On magnetic metals in our tests, it missed measured formation enthalpies by 0.08 eV per atom and volumes by 2% on average. Its competing phases and elements may have used any of our builds. Put on one zero, their energies agreed within 0.13 meV per atom in nine of ten, but about one magnetic run in fifty ended in another state."}, "notes": ["A learned potential took the relaxation's first steps, and DFT finished it. No distortion of lower symmetry was looked for, except any that an order of spins or orbitals brings, so the crystal may be unstable against one.", "The values with spin–orbit coupling rest on a further run, with no atom moved and the spins started along c. All the others leave it out.", "The hull is built from a list of measured and predicted phases of these elements, in the same method. Most of those were relaxed by a learned potential and then loosely by DFT, which in a few left the potential's cell as it was.", "In our tests the cohesive energies of 22 transition metals missed by 0.4 eV per atom on average, and a compound carries its elements' errors in proportion.", "The states at the Fermi level are averaged over about 0.1 eV.", "A label such as Pd1 counts that element's sites, in the structure's order.", "Our list of phases has no other structure of this formula, so none was compared.", "r²SCAN puts the magnetic metals Cr, Fe and Co too low in energy beside many of their compounds, so one that has been made can seem unstable, most of all where that element is among its competing phases. In our tests, the formation energies of CoSb, Co₂P, Zr₂Co, HfCo₂, FeGe, FeSi and Cr₃Si lay about 0.1 to 0.2 eV per atom above measured ones, but those of Pt's alloys with Cr or Fe (CrPt₃, FePt, FePt₃ and Fe₃Pt) lay about as far below.", "r²SCAN can give a metal moments that are too large, or that the real one lacks, and can choose the wrong order."], "structure": {"cell": {"a": 3.992, "c": 15.974}, "sites": [["Cr", "1a", 0, 0, 0], ["Pd", "1c", 0.5, 0.5, 0], ["Pd", "1d", 0.5, 0.5, 0.5], ["Pd", "2h", 0.5, 0.5, 0.2513], ["Pd", "4i", 0, 0.5, 0.1211], ["Pd", "4i", 0, 0.5, 0.3747], ["Sb", "1b", 0, 0, 0.5], ["Sb", "2g", 0, 0, 0.2389]], "relaxed_in": "r²SCAN", "before_relaxation": {"source": "a calculated one from the Alexandria database", "space_group": "P4/mmm", "cell": {"a": 4.021, "c": 16.097}, "sites": [["Cr", "1a", 0, 0, 0], ["Pd", "1c", 0.5, 0.5, 0], ["Pd", "1d", 0.5, 0.5, 0.5], ["Pd", "2h", 0.5, 0.5, 0.2505], ["Pd", "4i", 0, 0.5, 0.1204], ["Pd", "4i", 0, 0.5, 0.3742], ["Sb", "1b", 0, 0, 0.5], ["Sb", "2g", 0, 0, 0.2394]]}}, "values": {"formation_energy_eV_per_atom": -0.322, "energy_above_hull_meV_per_atom": 38, "cohesive_energy_eV_per_atom": 4.09, "band_gap_eV": 0.0, "states_at_fermi_level_per_eV_per_atom": 0.3, "unenhanced_sommerfeld_coefficient_mJ_per_K2_per_mol_of_atoms": 0.7, "density_g_per_cm3": 11.05, "volume_Å3_per_atom": 15.91, "magnetic_order": "antiferromagnetic", "kind_of_order_is_decided_in_this_method": true, "net_moment_μB_per_formula_unit": 0.0, "formation_energy_with_spin_orbit_eV_per_atom": -0.316, "band_gap_with_spin_orbit_eV": 0.0, "states_at_fermi_level_with_spin_orbit_per_eV_per_atom": 0.31, "dimensions_of_bonding": 3, "is_polar": false, "nearest_neighbours_Å": {"Pd–Sb": 2.74, "Cr–Pd": 2.78, "Pd–Pd": 2.78}, "neighbours": {"Cr": "12 Pd (8 at 2.78 and 4 at 2.82 Å) [cuboctahedron]", "Pd1": "8 Pd at 2.78 Å and 4 Cr at 2.82 Å [cuboctahedron]", "Pd2 and Pd3": "4 Sb at 2.82 to 2.83 Å and 8 Pd at 2.80 to 2.88 Å [cuboctahedron]", "Pd4": "2 Sb at 2.74 Å, 2 Cr at 2.78 Å and 8 Pd (2 at 2.78, 4 at 2.82 and 2 at 2.88 Å) [cuboctahedron]", "Pd5": "8 Pd (2 at 2.80, 4 at 2.82 and 2 at 2.83 Å) and 4 Sb (2 at 2.83 and 2 at 2.95 Å) [cuboctahedron]", "Sb1 and Sb2": "12 Pd at 2.74 to 2.95 Å [cuboctahedron]"}, "shortest_distances_of_other_pairs_Å": {"Cr–Sb": 3.82, "Cr–Cr": 3.99, "Sb–Sb": 3.99}, "lowest_mixture_of_other_formulas": [{"formula": "Pd20Sb7", "space_group": "R-3", "share_of_atoms": 0.675, "formation_energy_eV_per_atom": -0.439, "structure_is_from": "the Materials Project"}, {"formula": "CrPd3", "space_group": "Pm-3m", "share_of_atoms": 0.25, "formation_energy_eV_per_atom": -0.161, "structure_is_from": "the Materials Project"}, {"formula": "Pd5Sb", "space_group": "C2/m", "share_of_atoms": 0.075, "formation_energy_eV_per_atom": -0.315, "structure_is_by_analogy": true}], "energy_above_that_mixture_meV_per_atom": 38}, "notes_on_the_results": {"notes": ["The formation energy is relative to antiferromagnetic bcc Cr, fcc Pd (ferromagnetic in r²SCAN, unlike the real metal; the moments lower that metal by about 10 meV per Pd atom) and rhombohedral Sb."]}, "run_times": {"relaxation_and_ground_state": ["The learned potential PET-OMat, first guess at the structure, which DFT may not use (16 atoms): 9 s on 4 vCPUs (AMD EPYC).", "r²SCAN single point (16 atoms, 32 k-points, spin-polarised): 32 s on 4 vCPUs (Intel Xeon).", "r²SCAN single point, 11 runs (spin-polarised): from 9 s (16 atoms, 200 k-points, light settings) to 64 s (32 atoms, 324 k-points) on 16 vCPUs, summing to 5.4 min.", "r²SCAN relaxation, 2 runs (spin-polarised, 4 steps): 37 s (16 atoms, 196 k-points) and 80 s (32 atoms, 100 k-points) on 16 vCPUs (Intel Xeon).", "r²SCAN single point with band energies (32 atoms, 324 k-points, bands at 65 k-points, spin-polarised): 1.8 min on 16 vCPUs (Intel Xeon).", "r²SCAN single point with density of states (32 atoms, 49 k-points, 392-point k-mesh for the density of states, spin-polarised): 2.3 min on 16 vCPUs (AMD EPYC).", "r²SCAN+SOC single point with density of states (32 atoms, 49 k-points, 392-point k-mesh for the density of states): 2.5 min on 16 vCPUs (AMD EPYC).", "Together these used 3.8 vCPU-hours."]}}